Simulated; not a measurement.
{"formula": "La2MoSiO8", "space_group": "P2_1/c", "property": "refractive index and optical absorption", "method": {"name": "r²SCAN by independent particles, moved to HSE06's gap, without excitons, local fields, phonons or spin–orbit coupling", "program": "dft", "known_error": "In our tests on 54 crystals with direct gaps over 1.2 eV, it missed the refractive index measured below the gap by 3% on average, while Abbe numbers were about a quarter too high, and absorption near the edge was often only half the measured."}, "notes": ["r²SCAN misplaces the f levels of La, so the transitions from or to them are unreliable.", "The onsets share the error of HSE06's gap. In our tests on 35 oxides of early transition metals to which it gave over 4 eV, HSE06's gap was always wider than the measured one, mostly an edge of absorption, by 1.0 eV on average.", "Coordinates of k are in the reciprocal axes of the conventional cell.", "The remaining notes are on the crystal's structure and ground state.", "In a wide-gap oxide of Ti, V, Nb, Ta, Mo or W, the gap in r²SCAN is typically 0 to 15% below the measured edge of absorption, by our tests."], "values": {"refractive_index_at_long_wavelengths": 2.01, "electronic_permittivity": 4.04, "refractive_index_at_589_nm": 2.05, "refractive_index_at_589_nm_by_polarisation": {"along b": 2.03, "along a": 2.06, "along c": 2.07}, "birefringence_at_long_wavelengths": 0.038, "birefringence_at_589_nm": 0.043, "abbe_number": 32, "onset_of_direct_absorption_at_1_per_μm_eV": 4.35, "onset_above_band_gap_eV": 0.19, "onset_of_direct_absorption_at_10_per_μm_eV": 5.25, "direct_absorption_at_589_nm_per_μm": 0, "efficiency_of_an_ideal_solar_cell_0.5_μm_thick_by_direct_absorption_percent": 0.0}, "structure": {"cell": {"a": 10.349, "b": 11.941, "c": 5.195, "beta": 90.8}, "sites": [["La", "4e", 0.099, 0.1284, 0.0058], ["La", "4e", 0.3361, 0.625, 0.5069], ["Mo", "4e", 0.3787, 0.1296, 0.5006], ["Si", "4e", 0.1268, 0.6165, 0.0102], ["O", "4e", 0.0017, 0.6869, 0.9024], ["O", "4e", 0.0858, 0.5557, 0.2797], ["O", "4e", 0.181, 0.5334, 0.7848], ["O", "4e", 0.2509, 0.6951, 0.0953], ["O", "4e", 0.2577, 0.211, 0.3416], ["O", "4e", 0.3082, 0.0576, 0.7604], ["O", "4e", 0.4513, 0.0439, 0.2629], ["O", "4e", 0.4967, 0.7114, 0.8539]], "relaxed_in": "r²SCAN", "starting_structure": "a calculated one from the Open Quantum Materials Database"}, "ground_state": {"method": "r²SCAN", "program": "dft", "energy_above_hull_meV_per_atom": 0, "magnetic_order": "none"}, "notes_on_the_results": {"notes": ["Every transition is moved up by 1.05 eV, which makes the least direct gap 4.16 eV, as in HSE06. That is also its band gap, to within 0.02 eV.", "The transition across r²SCAN's least direct gap, at a point near k = (0.03, 0, −0.24), is forbidden or nearly so: its Kane energy 2|p|²/m is under 0.01 eV. The first transition at that point whose mean Kane energy is 1 eV or more lies 1.53 eV higher.", "Some polarisation reaches 1 per μm at 4.32 eV, and at 4.59 eV all of them do, a spread of 0.27 eV. The first polarisation lies at 5° from a and the last along b, 90° apart.", "Up to 11 eV, the mean ε₂, smoothed by 0.1 eV, has peaks of 3.8 at 5.9 eV, 3.5 at 7.0 eV and 5.4 at 10.2 eV."]}, "run_times": {"this_property": ["HSE06 single point with band energies (48 atoms, 8 k-points, bands at 7 k-points): 53 s on 16 vCPUs (AMD EPYC).", "r²SCAN single point with independent-particle optics (48 atoms, 36 k-points, 18-point k-mesh for the optics, 431 bands, k·p interpolation between the k-points): 2.5 min on 16 vCPUs (Intel Xeon).", "r²SCAN single point with independent-particle optics (48 atoms, 36 k-points, 1 k-point for the optics, 190 empty bands): 36 s on 16 vCPUs (AMD EPYC).", "Together these used 64 vCPU-minutes."]}}